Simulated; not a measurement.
{"formula": "Cs4HTeCl", "space_group": "I4mm", "property": "effective masses", "method": {"name": "r²SCAN+rVV10 without spin–orbit coupling or phonons, as the bare bands' conductivity masses, averaged over each edge's carriers at 300 K", "program": "The DFT code and BoltzTraP2 26.3.1", "known_error": "In our tests against HSE06 with spin–orbit coupling, r²SCAN's mean masses were 8% off for the electrons of 12 semiconductors and 13% off for the holes of nine, which were mostly too light."}, "notes": ["A carrier's mass is the harmonic mean over directions.", "The distance to the next band is the least at one k-point, among the states within 0.1 eV of the edge.", "Spin–orbit coupling on its heavy atoms can change the masses markedly.", "Values are capped at 50 mₑ. A heavier mass is only rough, and the interpolation's noise can make it far too light.", "Coordinates of k are in the reciprocal axes of the conventional cell.", "The remaining notes are on the crystal's structure and ground state.", "The gap in r²SCAN+rVV10 is typically 20 to 30% too narrow, by our tests.", "With spin–orbit coupling a gap in r²SCAN+rVV10 is usually too narrow, so it needn't be nearer the real one than the gap without."], "caution": "Some of these results are doubtful; see the notes after them.", "values": {"electron_mass_mₑ": 0.46, "electron_masses_by_direction_mₑ": {"in the ab plane": 0.39, "along c": 0.69}, "electron_density_of_states_mass_mₑ": 0.46, "effective_density_of_conduction_states_at_300_K_per_cm3": 7.8e+18, "conduction_bottom_at": "Γ", "distance_to_the_next_conduction_band_eV": 0.58, "hole_mass_mₑ": 2.3, "hole_masses_by_direction_mₑ": {"in the ab plane": 1.6, "along c": "over 50"}, "hole_density_of_states_mass_mₑ": 4.9, "effective_density_of_valence_states_at_300_K_per_cm3": 2.7e+20, "valence_top_at": "zone-boundary point k = (0.5, 0.5, 0)", "distance_to_the_next_valence_band_eV": 0.0}, "structure": {"cell": {"a": 5.567, "c": 19.334}, "sites": [["Cs", "2a", 0, 0, 0], ["Cs", "2a", 0, 0, 0.3556], ["Cs", "4b", 0, 0.5, 0.1785], ["H", "2a", 0, 0, 0.2071], ["Te", "2a", 0, 0, 0.5445], ["Cl", "2a", 0, 0, 0.8134]], "relaxed_in": "r²SCAN+rVV10", "starting_structure": "a calculated one from the Alexandria database"}, "ground_state": {"method": "r²SCAN+rVV10", "program": "dft", "energy_above_hull_meV_per_atom": 83, "magnetic_order": "none"}, "notes_on_the_results": {"notes": ["Holes, whose edge lies at the zone-boundary point k = (0.5, 0.5, 0): 1.57 mₑ in the ab plane and 620 along c, with a harmonic mean of 2.34. Their density-of-states mass, with all bands and valleys, is 4.90 mₑ. At the edge's own wavevector, the next band lies 0.29 eV lower. Among the states within 0.1 eV of the edge, that vertical distance falls to zero.", "HSE06 puts the valence top at Γ, so the holes' masses may differ from these.", "With spin–orbit coupling the valence top is at Γ, so the holes' masses may differ from these."]}, "run_times": {"this_property": ["r²SCAN+rVV10 single point with band energies, 2 runs (7 atoms, 32 k-points): 8 s (bands at 3 k-points) and 9 s (bands at 30 k-points) on 4 vCPUs (Intel Xeon).", "r²SCAN+rVV10 single point with band energies, 4 runs (7 atoms, 32 k-points): from 10 s (bands at 114 k-points) to 26 s (bands at 320 k-points) on 16 vCPUs (Intel Xeon), summing to 69 s.", "BoltzTraP2, band interpolation and Boltzmann transport (7 atoms, 5 bands, 268 irreducible k-points): 14 s on 4 vCPUs (Intel Xeon).", "Together these used 20 vCPU-minutes."]}}